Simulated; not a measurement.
{"material": "I-42d SiO₂(100) on P-6m2 WN(0001)", "what": "A dielectric film's permittivity, and the inverse capacitance of its ideal interface, calculated in r²SCAN+rVV10", "check_against_measurements": "The interface capacitance from this method failed its check against measurements, so it is only an ideal, abrupt interface's and shouldn't be taken for a real device's. On six measured capacitors it did worse than guessing, being about 60 m²/F too low for two of amorphous Al₂O₃, for which sapphire stood in, and from 7 too low to 9 too high for the others. The permittivities were far better than guessing, but also missed the bars that were set beforehand: the static one through a few crystals with soft modes, and the electronic one narrowly.", "cell": {"method": "Both lattices are from r²SCAN+rVV10 in VASP, and the electrode is strained to fit the film. This is the pair's smallest fit, whose faces needn't be those that would grow. The learned potential PET-MAD, with D3's dispersion, relaxed 32 placings and chose the endings and how the two lie. r²SCAN+rVV10 in our DFT code then relaxed the stack to 0.01 eV/Å, within any symmetry that it nearly had, and with the electrode's last 3 Å held where that potential left it. The DFT runs have no spin. It wasn't searched for unstable modes, and nothing tests whether the two would react.", "film": {"bulk_lattice_lengths_A": [4.886, 4.886, 7.298], "atoms": 108, "thickness_between_outer_atoms_A": 21.8, "plane_at_the_interface_before_relaxing": "2 O"}, "electrode": {"bulk_lattice_lengths_A": [2.845, 2.845, 2.888], "atoms": 80, "thickness_between_outer_atoms_A": 9.9, "plane_at_the_interface_before_relaxing": "10 W", "strain_in_the_plane": "+2.6% and −0.9%"}, "shortest_distance_across": "2.13 Å, from the electrode's W to the film's O"}, "with_frozen_ions": {"method": "r²SCAN+rVV10, with electrons and then holes drawn in by a charged sheet over the film. The ions are frozen.", "program": "our DFT code", "no_value": "The gate changed the filling of the film's own levels by more than our limit, which is 2% of the added carriers, with both electrons and holes. That says nothing of a real stack's leakage, since this functional's gaps are too narrow and the levels may belong to the film's cut faces."}, "bulk_crystal": {"method": "The dielectric response of the film's bulk crystal in r²SCAN+rVV10, along the film's normal, at 0 K and in a fixed cell", "program": "our DFT code", "known_error": "Against measurements, the electronic value was 5% too high on average (41 crystals). The static one was a median of 5% off (43), but up to 60% too high where a mode is soft, and over three times too high in rutile.", "pressure_at_this_lattice_GPa": -0.3, "static_permittivity": 3.75, "electronic_permittivity": 2.2}, "structure": {"about": "As relaxed above. The first 108 atoms are the film's.", "cell_in_the_plane_A": [[4.886, 0.0], [0.0, 14.596]], "symbols": "O O Si Si O O O O Si Si O O O O Si Si O O O O Si Si O O O O Si Si O O O O Si Si O O O O Si Si O O O O Si Si O O O O Si Si O O O O Si Si O O O O Si Si O O O O Si Si O O O O Si Si O O O O Si Si O O O O Si Si O O O O Si Si O O O O Si Si O O O O Si Si O O N W N W N W N W N W N W N W N W N W N W N W N W N W N W N W N W N W N W N W N W N W N W N W N W N W N W N W N W N W N W N W N W N W N W N W N W N W N W N W N W", "positions_A": "1.73 4.31 38.95; 3.76 6.16 38.29; 2.44 5.15 37.92; 4.78 14.08 37.40; 1.44 6.38 37.22; 4.38 0.73 36.52; 3.05 4.47 36.53; 1.29 2.56 35.86; 0.06 1.69 35.31; 2.50 3.52 35.37; 3.72 2.60 34.81; 1.94 4.42 34.15; 0.56 0.75 34.09; 3.71 6.25 33.41; 2.49 5.31 32.92; 4.93 7.13 32.85; 1.27 6.20 32.35; 4.41 0.72 31.63; 3.04 4.35 31.74; 1.27 2.55 30.98; 4.93 1.66 30.42; 2.50 3.48 30.50; 3.71 2.59 29.93; 1.97 4.47 29.34; 0.55 0.79 29.16; 3.80 6.18 28.52; 2.55 5.27 28.07; 0.00 -0.13 27.96; 1.37 6.20 27.48; 4.37 0.75 26.71; 3.05 4.23 26.94; 1.22 2.57 26.01; 4.88 1.67 25.48; 2.48 3.51 25.62; 3.66 2.61 24.97; 1.97 4.65 24.59; 0.51 0.75 24.26; 3.56 6.51 23.58; 2.40 5.44 23.26; 0.18 -0.31 23.08; 1.12 6.18 22.61; 4.48 0.44 21.77; 2.97 4.35 22.21; 1.07 2.59 21.59; -0.02 1.67 20.81; 2.35 3.42 21.06; 3.51 2.47 20.50; 1.85 4.35 19.83; 0.60 1.26 19.38; 3.93 5.77 18.95; 2.60 4.96 18.56; 0.13 0.37 18.08; 1.48 5.95 17.87; 2.94 3.79 17.45; 1.72 11.48 38.84; 3.70 13.43 38.30; 2.41 12.42 37.87; 4.84 6.81 37.39; 1.38 13.66 37.24; 4.43 8.05 36.50; 3.05 11.84 36.45; 1.35 9.85 35.82; 0.11 9.00 35.28; 2.54 10.83 35.32; 3.78 9.93 34.79; 1.96 11.67 34.05; 0.58 8.06 34.06; 3.74 13.49 33.40; 2.51 12.60 32.86; 4.95 -0.17 32.86; 1.31 13.54 32.34; 4.42 8.02 31.60; 3.04 11.69 31.64; 1.26 9.87 30.94; 4.93 8.96 30.39; 2.48 10.78 30.42; 3.70 9.87 29.88; 1.94 11.73 29.23; 0.59 8.09 29.14; 3.65 13.59 28.51; 2.45 12.64 28.01; 0.12 7.10 27.95; 1.21 13.51 27.45; 4.47 7.92 26.66; 3.01 11.70 26.82; 1.29 9.82 26.12; 4.97 8.94 25.52; 2.50 10.76 25.61; 3.73 9.88 25.09; 1.98 11.67 24.38; 0.58 8.18 24.18; 3.96 13.24 23.62; 2.63 12.47 23.14; -0.02 7.26 23.00; 1.53 13.53 22.63; 4.45 8.11 21.69; 3.02 11.44 21.96; 1.23 9.91 20.80; 4.89 8.95 20.38; 2.52 10.82 20.56; 3.67 9.91 19.90; 2.15 12.08 19.59; 0.43 7.96 19.18; 4.09 13.78 18.84; 2.76 13.00 18.43; 4.86 6.83 18.07; 1.65 14.09 17.87; 3.14 11.97 17.18; 0.01 11.70 6.00; 1.67 11.70 7.12; 0.06 11.69 8.66; 1.69 11.69 10.02; 0.03 11.69 11.42; 1.68 11.69 12.84; 0.05 11.66 14.19; 1.70 11.68 15.61; 0.01 0.02 6.00; 1.67 0.02 7.12; 0.06 0.02 8.66; 1.68 0.02 10.03; 0.03 0.03 11.46; 1.69 0.05 12.87; 0.07 0.03 14.32; 1.76 14.60 15.75; 2.46 13.16 6.00; 4.11 13.16 7.12; 2.50 13.15 8.66; 4.13 13.16 10.02; 2.48 13.16 11.42; 4.12 13.17 12.85; 2.47 13.19 14.21; 4.14 13.11 15.59; 0.01 2.94 6.00; 1.67 2.94 7.12; 0.06 2.94 8.66; 1.69 2.94 10.04; 0.04 2.94 11.46; 1.67 2.91 12.93; 0.04 2.90 14.33; 1.72 3.00 15.78; 2.46 1.48 6.00; 4.11 1.48 7.12; 2.50 1.48 8.66; 4.13 1.48 10.04; 2.48 1.50 11.45; 4.11 1.49 12.91; 2.49 1.44 14.32; 4.27 1.33 15.86; 0.01 5.86 6.00; 1.67 5.86 7.12; 0.06 5.86 8.66; 1.69 5.84 10.03; 0.02 5.84 11.47; 1.65 5.84 12.88; 0.00 5.83 14.32; 1.60 5.93 15.74; 2.46 4.40 6.00; 4.11 4.40 7.12; 2.50 4.40 8.66; 4.12 4.39 10.03; 2.48 4.38 11.47; 4.11 4.38 12.91; 2.42 4.42 14.31; 4.07 4.34 15.72; 0.01 8.78 6.00; 1.67 8.78 7.12; 0.06 8.78 8.66; 1.69 8.78 10.02; 0.03 8.76 11.45; 1.65 8.74 12.89; -0.02 8.78 14.30; 1.70 8.83 15.66; 2.46 7.32 6.00; 4.11 7.32 7.12; 2.50 7.32 8.66; 4.13 7.31 10.03; 2.46 7.31 11.43; 4.09 7.30 12.89; 2.44 7.27 14.26; 4.11 7.34 15.75; 2.46 10.24 6.00; 4.11 10.24 7.12; 2.50 10.24 8.66; 4.12 10.23 10.02; 2.47 10.22 11.43; 4.11 10.22 12.86; 2.46 10.22 14.23; 4.15 10.22 15.67"}, "run_times": ["structure search with the learned potential PET-MAD and D3 (188 atoms): 628 s on 16 vCPUs (AMD EPYC).", "r²SCAN+rVV10 relaxation of the stack in our DFT code (188 atoms): 1,020 s on 32 vCPUs (AMD EPYC).", "r²SCAN+rVV10 gating of the stack with frozen ions in our DFT code, 2 runs (188 atoms): 451 to 523 s each on 32 vCPUs (AMD EPYC).", "r²SCAN+rVV10 dielectric response of the bulk crystal in our DFT code (6 atoms): 30 s on 16 vCPUs (AMD EPYC)."]}